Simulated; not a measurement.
{"formula": "Mg2Ag5Zn2", "space_group": "P-6m2", "property": "Bader charges", "method": {"name": "r²SCAN, with Bader's analysis of the density", "program": "our DFT code", "known_error": "In our tests on over 100 crystals, our DFT code's and VASP's mean charges of an element differed by 0.01 e in the median, and by about 0.3 e at most, in perchlorates, where our DFT code's match a calculation with all the electrons."}, "notes": ["Sites are numbered by element in the order of the structure's list, and are given only where an element's atoms differ by 0.05 e or more.", "A Bader charge is not an oxidation state: in a salt it's usually smaller, and in an alloy it also counts how the atoms share the space.", "Our own script averages the atoms' charges, and gives any maximum of the density on a bond between two like atoms of a non-metal or metalloid to those atoms.", "Electrons between the atoms, as in an electride, count as an atom's unless the density has a maximum there."], "structure": {"cell": {"a": 4.55, "c": 8.502}, "sites": [["Mg", "1a", 0, 0, 0], ["Mg", "1d", "1/3", "2/3", 0.5], ["Ag", "1e", "2/3", "1/3", 0], ["Ag", "2g", 0, 0, 0.3342], ["Ag", "2h", "1/3", "2/3", 0.1694], ["Zn", "2i", "2/3", "1/3", 0.3198]], "relaxed_in": "r²SCAN", "starting_structure": "a calculated one from the Alexandria database"}, "values": {"mean_charges_e": {"Mg": 1.58, "Ag": -0.64, "Zn": 0.01}, "charges_of_unlike_sites_e": {"Ag1": -0.73, "Ag2": -0.7, "Ag3": -0.52}, "mean_basin_volumes_Å3": {"Mg": 6.1, "Ag": 21.5, "Zn": 16.4}}, "ground_state": {"method": "r²SCAN", "program": "our DFT code", "energy_above_hull_meV_per_atom": 29, "magnetic_order": "none"}, "notes_on_the_results": {"notes": ["The remaining notes are on the crystal's structure and ground state.", "The crystal's relaxation began in space group Amm2 with 9 atoms in the primitive cell, and ended within 0.03 Å of the higher symmetry of space group P-6m2."]}, "run_times": {"this_property": ["Our DFT code, r²SCAN single point with Bader charges (9 atoms, 640 k-points): 42 s on 16 vCPUs (AMD EPYC)."]}}